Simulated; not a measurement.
{"formula": "NbPd9Au2", "space_group": "P4/mmm", "property": "relaxed structure and formation energy", "method": {"name": "r²SCAN", "program": "dft", "known_error": "On alloys and other crystals with few anions or none in our tests, it missed measured formation enthalpies by 0.05 eV per atom and volumes by 1.5% on average. Its competing phases and elements may have used any of our builds. Put on one zero, their energies agreed within 0.13 meV per atom in nine of ten, but about one magnetic run in fifty ended in another state."}, "notes": ["A learned potential took the relaxation's first steps, and DFT finished it. No distortion of lower symmetry was looked for, except any that an order of spins or orbitals brings, so the crystal may be unstable against one.", "The values with spin–orbit coupling rest on a further run, with no atom moved. All the others leave it out.", "The hull is built from a list of measured and predicted phases of these elements, in the same method. Most of those were relaxed by a learned potential and then loosely by DFT, which in a few left the potential's cell as it was.", "In our tests the cohesive energies of 22 transition metals missed by 0.4 eV per atom on average, and a compound carries its elements' errors in proportion.", "The states at the Fermi level are averaged over about 0.1 eV.", "A label such as Pd1 counts that element's sites, in the structure's order.", "The formation energy is relative to bcc Nb, fcc Pd (ferromagnetic in r²SCAN, unlike the real metal; the moments lower that metal by about 10 meV per Pd atom) and fcc Au.", "Our list of phases has no other structure of this formula, so none was compared."], "values": {"formation_energy_eV_per_atom": -0.226, "energy_above_hull_meV_per_atom": 27, "cohesive_energy_eV_per_atom": 4.41, "band_gap_eV": 0.0, "states_at_fermi_level_per_eV_per_atom": 0.77, "unenhanced_sommerfeld_coefficient_mJ_per_K2_per_mol_of_atoms": 1.82, "density_g_per_cm3": 12.92, "volume_Å3_per_atom": 15.48, "magnetic_order": "none", "formation_energy_with_spin_orbit_eV_per_atom": -0.23, "band_gap_with_spin_orbit_eV": 0.0, "states_at_fermi_level_with_spin_orbit_per_eV_per_atom": 0.76, "dimensions_of_bonding": 3, "is_polar": false, "nearest_neighbours_Å": {"Nb–Pd": 2.73, "Pd–Pd": 2.73, "Pd–Au": 2.8}, "neighbours": {"Nb": "12 Pd (8 at 2.73 and 4 at 2.80 Å) [cuboctahedron]", "Pd1": "8 Pd at 2.73 Å and 4 Nb at 2.80 Å [cuboctahedron]", "Pd2": "8 Pd (4 at 2.80 and 4 at 2.84 Å) and 4 Au at 2.80 Å [cuboctahedron]", "Pd3": "4 Au at 2.80 Å and 8 Pd (4 at 2.82 and 4 at 2.84 Å) [cuboctahedron]", "Pd4": "2 Nb at 2.73 Å, 8 Pd (2 at 2.73, 4 at 2.80 and 2 at 2.82 Å) and 2 Au at 2.87 Å [cuboctahedron]", "Au": "12 Pd (8 at 2.80 and 4 at 2.87 Å) [cuboctahedron]"}, "shortest_distances_of_other_pairs_Å": {"Nb–Nb": 3.95, "Au–Au": 3.95, "Nb–Au": 3.96}, "lowest_mixture_of_other_formulas": [{"formula": "NbPd8", "space_group": "I4/mmm", "share_of_atoms": 0.5, "formation_energy_eV_per_atom": -0.299, "structure_is_from": "OQMD"}, {"formula": "PdAu", "space_group": "I4_1/amd", "share_of_atoms": 0.278, "formation_energy_eV_per_atom": -0.111, "structure_is_from": "our own calculations"}, {"formula": "NbPd6Au", "space_group": "P4/mmm", "share_of_atoms": 0.222, "formation_energy_eV_per_atom": -0.33, "structure_is_from": "Alexandria"}], "energy_above_that_mixture_meV_per_atom": 27}, "structure": {"cell": {"a": 3.954, "c": 11.88}, "sites": [["Nb", "1a", 0, 0, 0], ["Pd", "1c", 0.5, 0.5, 0], ["Pd", "2e", 0, 0.5, 0.5], ["Pd", "2h", 0.5, 0.5, 0.3282], ["Pd", "4i", 0, 0.5, 0.1588], ["Au", "2g", 0, 0, 0.3336]], "relaxed_in": "r²SCAN", "before_relaxation": {"source": "a calculated one from the Alexandria database", "space_group": "P4/mmm", "cell": {"a": 3.991, "c": 12.004}, "sites": [["Nb", "1a", 0, 0, 0], ["Pd", "1c", 0.5, 0.5, 0], ["Pd", "2e", 0, 0.5, 0.5], ["Pd", "2h", 0.5, 0.5, 0.3286], ["Pd", "4i", 0, 0.5, 0.1589], ["Au", "2g", 0, 0, 0.3332]]}}, "notes_on_the_results": {"notes": ["No lower state came from starting with parallel or opposed spins."]}, "run_times": {"relaxation_and_ground_state": ["The learned potential PET-MAD, first guess at the structure, which DFT may not use (12 atoms): 17 s on 4 vCPUs (Intel Xeon).", "r²SCAN single point, 9 runs (12 atoms): from 13 s (243 k-points, light settings) to 30 s (243 k-points, spin-polarised, light settings) on 4 vCPUs (Intel Xeon), summing to 3.4 min.", "r²SCAN single point, 4 runs (spin-polarised, light settings): from 11 s to 27 s (both of those: 12 atoms, 243 k-points) on 16 vCPUs, summing to 78 s.", "r²SCAN relaxation (12 atoms, 196 k-points, 5 steps): 13 s on 16 vCPUs (Intel Xeon).", "r²SCAN single point with band energies (12 atoms, 256 k-points, bands at 126 k-points): 18 s on 16 vCPUs (Intel Xeon).", "r²SCAN single point with density of states (12 atoms, 128 k-points, 1,024-point k-mesh for the density of states): 8 s on 16 vCPUs (Intel Xeon).", "r²SCAN+SOC single point with density of states (12 atoms, 128 k-points, 1,024-point k-mesh for the density of states): 41 s on 16 vCPUs (AMD EPYC).", "Together these used 57 vCPU-minutes."]}}